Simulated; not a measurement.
{"material": "amorphous SiO₂/largely crystalline HfO₂ with an oxide layer of 75% Li and 25% Sc", "family": "dipole layers between amorphous silica and largely crystalline hafnia", "design": {"dopant": "Li", "codopant": "Sc", "share": 25}, "added_cations_1e14_per_cm2": {"Li": 5.44, "Sc": 1.81}, "method": "Learned potentials made this structure. NEP89 quenched the two films, and PET-MAD relaxed them, and then, with every mass set to 25 u, melted the middle of the stack at 5000 K, held it at 3200 K for 4.5 ps, cooled it to 1400 K in 9 ps and then to 100 K, and relaxed it. r²SCAN at 500 eV (PAW, Γ point, dipole correction) then relaxed it for up to 12 steps, towards 0.12 eV/Å. Atoms tagged 0 stayed where the potentials put them, and those tagged 2 moved as one body. The undoped stacks' and crystalline oxides' values were calculated beforehand in the DFT code, with the same PAW files. A threshold shift is the vacuum step of a blank, which is the same stack with a layer of HfO₂, less this stack's.", "check_against_measurements": "This method missed its check: for six elements, differences between mean shifts were 0.32 V off, where 0.25 was allowed and predicting no change gives 0.44. That supports a large change's direction, and not its size. The other quantities are unchecked. No measured shift was compared for Li. Measured with Sc alone, in other stacks: −0.05 V for a whole film of its oxide, with fixed charge taken out (Adachi et al., ECS Transactions 11(4), 157, 2007).", "limits": "There is no silicon channel, gate metal or fixed charge, and the layer was put at the interface by hand. The potentials have no explicit long-range electrostatics. PET-MAD's energies favour large dipoles more than r²SCAN's do, so it probably exaggerates differences between layers. The slab's free faces can set its gap. The melt's height is fixed by an assumed volume for each oxide, which the added thickness mostly repeats.", "note": "This is one small glass. Its step scatters from glass to glass by 0.6 to 1.2 V, depending on the layer, so only the mean of many is a prediction. A state's shares are as the DFT code divides it among the atoms, and another division would give other shares.", "zero_of_the_shifts": "The blank only adds HfO₂ to HfO₂, which should shift nothing, yet its vacuum step lies 0.26 ± 0.05 V from that of the stack with no layer, for an unknown cause. So the zero of these shifts is unsure by about that much, and those from the blank were mostly more negative than the measured ones.", "threshold_shift_of_all_cells_V": {"mean": -0.676, "standard_error": 0.066, "cells": 127, "mean_from_the_stack_with_no_layer": -0.414}, "r2SCAN": {"vacuum_step_hafnia_less_silica_eV": -0.757, "slab_gap_eV": 4.234, "highest_filled_state_shares": {"O": 0.94, "Si": 0.0, "Hf": 0.04, "Li": 0.01, "Sc": 0.0}, "lowest_empty_state_shares": {"O": 0.46, "Si": 0.06, "Hf": 0.41, "Li": 0.02, "Sc": 0.05}, "threshold_shift_V": -0.704, "largest_force_left_eV_per_angstrom": 0.561, "dopants": {"Li": {"effective_coordination_number": 3.27, "oxygen_bond_angstrom": 1.969, "share_of_its_oxygens_on_Si": 0.31, "share_of_its_oxygens_on_Hf": 0.75}, "Sc": {"effective_coordination_number": 4.62, "oxygen_bond_angstrom": 2.077, "share_of_its_oxygens_on_Si": 0.56, "share_of_its_oxygens_on_Hf": 0.67}}, "Si_O_Si_bridges": 44, "oxygens_on_one_Si": 8, "O_O_bonds": 0}, "structure_from_the_learned_potentials": {"cell_angstrom": [10.5, 10.5, 28.0], "elements": "O Si O O O O O O O O O O O Si Si Si O O Si Si O O O O Si Si O Si Si O Si O Si O O O O Si O Si Si O O O Si O O O O O Si O O O O O O O Si O Si O Si O O Si Si Si Si O O O Hf O O Hf Hf O O O O O O O O O O O O Hf O O O Hf O Hf O O O O O O Hf O Hf O O Hf Hf Hf O O Hf O O O Hf Hf O O O O Hf O Hf Hf O Hf O Hf O Hf O O Hf Hf O O O Hf O O O Hf O O Li Li Li O O Sc Sc Li Li Li O O", "tags": "01100111000100001100110111110001100100111000001010010110000111100011001111121122222111212221111211212221112211212222112211212122112221122211121211111111111111", "positions_angstrom": [[9.02, 7.674, 6.199], [9.726, 8.702, 14.003], [3.186, 7.502, 10.91], [6.569, 7.898, 8.809], [5.704, 0.952, 7.85], [1.784, 6.336, 12.818], [10.004, 10.305, 14.021], [2.457, 1.438, 10.235], [7.184, 9.766, 6.261], [5.627, 4.313, 5.633], [6.888, 3.154, 7.518], [3.909, 10.367, 11.629], [9.786, 10.264, 6.158], [10.114, 6.482, 6.537], [3.222, 9.884, 6.479], [6.782, 3.162, 5.889], [0.639, 7.095, 10.545], [4.398, 6.047, 12.776], [4.653, 4.762, 6.898], [9.652, 3.538, 6.173], [5.662, 5.876, 10.488], [9.762, 5.346, 12.228], [3.261, 10.345, 8.031], [5.839, 2.418, 9.914], [5.816, 5.578, 12.097], [1.979, 7.787, 9.874], [1.662, 9.396, 9.821], [0.327, 6.553, 12.079], [9.175, 4.836, 8.795], [6.327, 1.685, 5.399], [5.993, 0.391, 6.327], [7.307, 0.209, 9.934], [4.583, 9.625, 12.892], [0.166, 2.249, 6.032], [3.303, 5.57, 6.474], [10.266, 8.003, 12.611], [5.41, 5.811, 7.864], [2.508, 6.942, 6.891], [5.902, 8.892, 12.299], [7.08, 1.702, 10.738], [7.566, 9.14, 9.468], [2.224, 7.022, 8.484], [3.272, 8.268, 6.399], [9.987, 6.098, 8.129], [8.67, 9.215, 6.689], [1.891, 0.118, 5.858], [8.108, 8.489, 10.918], [4.352, 3.371, 7.735], [8.097, 8.619, 13.723], [10.084, 5.055, 5.727], [0.534, 0.724, 6.561], [10.068, 4.356, 10.06], [1.067, 7.062, 6.18], [4.899, 0.133, 14.109], [6.903, 1.384, 12.304], [8.748, 9.251, 8.311], [8.274, 3.358, 5.318], [9.363, 3.619, 7.757], [5.638, 2.512, 8.324], [4.03, 2.421, 12.197], [7.313, 8.147, 12.372], [6.12, 4.147, 12.739], [9.417, 3.815, 11.446], [4.597, 10.316, 5.759], [0.81, 0.624, 8.191], [6.348, 6.304, 9.064], [3.041, 1.249, 11.791], [3.215, 7.088, 12.483], [2.168, 0.381, 9.08], [7.698, 5.417, 9.059], [3.514, 8.434, 13.371], [1.93, 1.023, 12.946], [0.064, 7.521, 17.173], [8.797, 8.91, 17.002], [7.191, 8.853, 19.041], [1.988, 0.812, 22.25], [2.072, 10.342, 18.36], [8.842, 6.376, 16.952], [3.738, 7.21, 22.682], [3.737, 10.018, 22.622], [7.236, 10.019, 22.63], [7.239, 1.961, 22.68], [3.738, 4.768, 22.627], [10.494, 7.958, 15.178], [7.408, 0.818, 18.346], [0.163, 6.095, 18.681], [8.978, 4.815, 20.674], [1.989, 6.666, 17.036], [8.987, 7.536, 20.866], [8.987, 0.814, 22.252], [5.486, 10.063, 20.668], [4.039, 2.854, 15.027], [5.509, 3.704, 17.083], [5.526, 10.41, 18.473], [0.334, 8.865, 18.798], [1.988, 6.062, 22.254], [5.456, 6.475, 16.992], [3.735, 6.188, 18.854], [8.977, 10.063, 20.668], [0.03, 0.897, 18.25], [7.236, 4.77, 22.636], [5.487, 4.814, 20.673], [5.489, 0.813, 22.254], [7.249, 3.701, 19.122], [5.491, 4.975, 18.564], [3.735, 8.926, 19.011], [3.738, 1.958, 22.68], [0.239, 3.399, 21.154], [0.376, 2.598, 17.156], [1.997, 5.104, 18.551], [1.986, 4.81, 20.672], [7.168, 1.994, 14.822], [3.74, 8.648, 21.151], [1.989, 2.284, 20.862], [5.488, 7.535, 20.869], [1.985, 10.059, 20.667], [3.78, 7.644, 17.445], [8.909, 4.969, 18.532], [0.236, 10.018, 22.62], [0.239, 7.21, 22.68], [3.696, 0.975, 18.709], [2.046, 1.255, 16.662], [0.238, 8.647, 21.15], [2.008, 3.871, 16.878], [7.238, 3.404, 21.157], [8.964, 10.095, 18.564], [7.239, 7.212, 22.682], [3.739, 3.399, 21.154], [0.345, 3.609, 19.012], [5.448, 2.45, 13.623], [0.24, 1.959, 22.679], [8.987, 6.065, 22.257], [5.49, 2.286, 20.868], [7.21, 6.178, 18.852], [7.163, 7.569, 17.431], [5.489, 6.064, 22.258], [8.988, 2.287, 20.866], [0.237, 4.769, 22.625], [5.529, 8.968, 16.992], [3.907, 2.498, 17.112], [3.694, 3.668, 18.953], [1.988, 7.533, 20.864], [9.007, 3.414, 17.21], [7.238, 8.653, 21.154], [8.188, 2.938, 10.68], [2.563, 9.241, 16.749], [2.752, 4.18, 15.001], [10.144, 8.851, 10.8], [4.162, 10.15, 15.836], [10.422, 2.06, 15.222], [7.051, 6.571, 12.518], [8.863, 1.659, 13.873], [1.268, 0.71, 14.731], [8.324, 2.318, 18.734], [6.35, 0.376, 15.449], [7.121, 2.825, 16.565], [9.819, 2.808, 12.602], [5.203, 0.991, 16.774]]}, "structure_after_r2SCAN": {"cell_angstrom": [10.5, 10.5, 28.0], "elements": "O Si O O O O O O O O O O O Si Si Si O O Si Si O O O O Si Si O Si Si O Si O Si O O O O Si O Si Si O O O Si O O O O O Si O O O O O O O Si O Si O Si O O Si Si Si Si O O O Hf O O Hf Hf O O O O O O O O O O O O Hf O O O Hf O Hf O O O O O O Hf O Hf O O Hf Hf Hf O O Hf O O O Hf Hf O O O O Hf O Hf Hf O Hf O Hf O Hf O O Hf Hf O O O Hf O O O Hf O O Li Li Li O O Sc Sc Li Li Li O O", "tags": "01100111000100001100110111110001100100111000001010010110000111100011001111121122222111212221111211212221112211212222112211212122112221122211121211111111111111", "positions_angstrom": [[9.02, 7.674, 6.199], [9.661, 9.064, 13.652], [3.185, 7.5, 10.893], [6.569, 7.898, 8.809], [5.704, 0.952, 7.85], [1.758, 6.366, 12.811], [9.801, 10.578, 13.138], [2.363, 1.444, 10.235], [7.184, 9.766, 6.261], [5.627, 4.313, 5.633], [6.888, 3.154, 7.518], [3.849, 10.32, 11.484], [9.786, 10.264, 6.158], [10.114, 6.482, 6.537], [3.222, 9.884, 6.479], [6.782, 3.162, 5.889], [0.643, 7.108, 10.508], [4.354, 6.004, 12.739], [4.653, 4.762, 6.898], [9.652, 3.538, 6.173], [5.637, 5.917, 10.467], [9.721, 5.408, 12.157], [3.261, 10.345, 8.031], [5.889, 2.445, 9.896], [5.799, 5.596, 12.063], [1.983, 7.793, 9.861], [1.65, 9.391, 9.8], [0.307, 6.582, 12.028], [9.175, 4.836, 8.795], [6.327, 1.685, 5.399], [5.993, 0.391, 6.327], [7.337, 0.218, 9.884], [4.565, 9.647, 12.757], [0.166, 2.249, 6.032], [3.303, 5.57, 6.474], [10.223, 8.006, 12.542], [5.41, 5.811, 7.864], [2.508, 6.942, 6.891], [5.877, 8.907, 12.168], [7.14, 1.714, 10.679], [7.562, 9.14, 9.456], [2.224, 7.022, 8.484], [3.272, 8.268, 6.399], [9.987, 6.098, 8.129], [8.67, 9.215, 6.689], [1.891, 0.118, 5.858], [8.11, 8.481, 10.891], [4.352, 3.371, 7.735], [8.061, 8.675, 13.663], [10.084, 5.055, 5.727], [0.534, 0.724, 6.561], [10.127, 4.387, 10.021], [1.067, 7.062, 6.18], [4.9, 0.248, 13.871], [6.949, 1.402, 12.225], [8.748, 9.251, 8.311], [8.274, 3.358, 5.318], [9.363, 3.619, 7.757], [5.638, 2.512, 8.324], [4.011, 2.4, 12.036], [7.278, 8.163, 12.317], [6.162, 4.148, 12.585], [9.474, 3.854, 11.404], [4.597, 10.316, 5.759], [0.81, 0.624, 8.191], [6.348, 6.304, 9.064], [3.009, 1.212, 11.76], [3.211, 7.095, 12.46], [2.168, 0.381, 9.08], [7.698, 5.417, 9.059], [3.562, 8.435, 13.334], [2.0, 0.91, 12.984], [0.019, 8.02, 16.809], [8.701, 9.412, 16.532], [7.111, 9.339, 18.554], [1.897, 1.308, 21.76], [2.011, 10.849, 17.98], [8.84, 6.883, 16.439], [3.646, 7.707, 22.192], [3.646, 10.514, 22.133], [7.145, 10.516, 22.14], [7.148, 2.457, 22.191], [3.647, 5.264, 22.138], [10.684, 8.983, 14.902], [7.317, 1.339, 17.866], [0.093, 6.584, 18.258], [8.887, 5.311, 20.184], [1.887, 7.13, 16.546], [8.895, 8.032, 20.376], [8.896, 1.31, 21.763], [5.395, 10.559, 20.179], [3.904, 3.199, 14.661], [5.404, 4.138, 16.645], [5.437, 10.88, 18.031], [0.233, 9.346, 18.361], [1.897, 6.558, 21.765], [5.381, 6.951, 16.489], [3.646, 6.671, 18.327], [8.886, 10.559, 20.178], [-0.039, 1.39, 17.986], [7.144, 5.266, 22.146], [5.396, 5.31, 20.183], [5.398, 1.309, 21.764], [7.193, 4.176, 18.62], [5.418, 5.46, 18.059], [3.647, 9.397, 18.501], [3.646, 2.455, 22.19], [0.147, 3.895, 20.664], [0.266, 2.962, 16.701], [1.9, 5.553, 18.045], [1.894, 5.306, 20.182], [7.063, 2.126, 14.67], [3.648, 9.144, 20.662], [1.897, 2.78, 20.373], [5.397, 8.031, 20.379], [1.894, 10.555, 20.177], [3.694, 8.105, 16.924], [8.854, 5.433, 18.011], [0.144, 10.514, 22.13], [0.147, 7.707, 22.19], [3.624, 1.461, 18.355], [1.961, 1.678, 16.327], [0.147, 9.144, 20.66], [1.86, 4.3, 16.373], [7.147, 3.9, 20.667], [8.858, 10.606, 18.086], [7.148, 7.708, 22.193], [3.647, 3.895, 20.664], [0.237, 4.087, 18.523], [5.378, 2.524, 13.51], [0.148, 2.455, 22.189], [8.895, 6.561, 21.768], [5.399, 2.782, 20.378], [7.154, 6.651, 18.318], [7.099, 8.048, 16.924], [5.398, 6.56, 21.768], [8.897, 2.783, 20.376], [0.145, 5.265, 22.136], [5.478, 9.446, 16.524], [3.769, 2.956, 16.71], [3.566, 4.168, 18.479], [1.896, 8.029, 20.375], [8.954, 3.89, 16.693], [7.146, 9.149, 20.664], [8.276, 2.932, 10.634], [2.414, 9.746, 16.268], [2.598, 4.474, 14.438], [10.208, 8.96, 10.73], [3.954, 10.693, 15.454], [10.122, 1.792, 15.164], [7.003, 6.601, 12.529], [8.721, 1.777, 13.64], [1.068, 0.482, 14.646], [8.338, 2.791, 18.365], [6.277, 0.47, 15.266], [7.004, 3.073, 16.331], [9.95, 2.934, 12.584], [5.046, 1.429, 16.358]]}, "run_times": ["melt and quench of 2 cells with the learned potential PET-MAD, 64 runs (158 atoms): 2,094 to 6,253 s each on 4 vCPUs (AMD EPYC, Intel Xeon).", "r²SCAN relaxation, 127 runs (158 atoms): 86 to 1,004 s each on 16 vCPUs (AMD EPYC, Intel Xeon).", "HSE06 single point, 4 runs (158 atoms): 359 to 595 s each on 16 vCPUs (AMD EPYC, Intel Xeon)."]}